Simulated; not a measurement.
{"formula": "Mn7C3", "space_group": "Pnma", "property": "a calculation that gave no result", "of": {"calculation": "magnetocrystalline anisotropy", "settings": {"functional": "r2SCAN", "self-consistent": false}}, "method": {"name": "magnetocrystalline anisotropy, for the crystal as relaxed in r²SCAN", "program": "dft"}, "notes": ["The remaining notes are on the crystal's structure and ground state.", "r²SCAN can give a metal moments that are too large, or that the real one lacks, and can choose the wrong order.", "r²SCAN's large moments on Mn made several metals' volumes over 5% too large in our tests."], "caution": "The crystal's structure or ground state is in some doubt; see the notes after the results.", "structure": {"cell": {"a": 4.76, "b": 7.096, "c": 12.116}, "sites": [["Mn", "4c", 0.0843, 0.25, 0.1271], ["Mn", "4c", 0.2825, 0.25, 0.6943], ["Mn", "4c", 0.2703, 0.25, 0.9117], ["Mn", "8d", 0.0659, 0.0643, 0.307], ["Mn", "8d", 0.2505, 0.564, 0.0155], ["C", "4c", 0.468, 0.25, 0.0623], ["C", "8d", 0.0475, 0.0262, 0.86]], "relaxed_in": "r²SCAN", "starting_structure": "a measured one from the Crystallography Open Database"}, "ground_state": {"method": "r²SCAN", "program": "dft", "energy_above_hull_meV_per_atom": 86, "magnetic_order": "antiferromagnetic"}, "notes_on_the_results": {"notes": ["The anisotropy is not settled, since the spins' response to spin–orbit coupling comes out unstable. An unstable response may be the method's fault, or the calculated collinear order may be no minimum.", "The remaining notes are on the crystal's structure and ground state.", "Its volume ends 8% larger than in the measured structure from which it began, which is beyond the usual error."]}, "run_times": {"this_calculation": ["r²SCAN single point with force-theorem magnetic anisotropy, stopped by an error, 2 runs (40 atoms, 96 k-points, spin-polarised): 7.7 to 8.3 min each on 16 vCPUs (AMD EPYC).", "r²SCAN single point with force-theorem magnetic anisotropy, stopped by an error (40 atoms, 96 k-points, spin-polarised): 24 min on 32 vCPUs (Intel Xeon).", "Together these used 17 vCPU-hours."]}}